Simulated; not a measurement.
{"material": "amorphous Ge₁₅Se₆₈Te₁₇", "family": "selector and phase-change alloys", "design": {"base": "Se", "second": "Te", "second_percent": 17, "third": "Ge", "third_percent": 15, "fourth": null, "fourth_percent": 0}, "nominal_atomic_percent": {"Ge": 15.0, "Se": 68.0, "Te": 17.0}, "method": "One cell of this glass, which learned potentials quenched from the melt and DFT then relaxed. One cell's values scatter about the glass's. The melts were cooled under a load, which was chosen to bring six trial glasses near their measured densities. So fast a quench leaves more disorder than a real glass has, and the composition may really crystallise or unmix. VASP then calculated the cells in r²SCAN+rVV10 at one k-point, without spin. A cell counts as relaxed if no force is over 0.15 eV/Å. A learned potential proposes how the ions follow a strain or a field, and directions in which it slides are pinned. That can leave one cell's modulus a fifth too high. The moduli are Voigt's averages, an upper bound. Neighbours are counted within 0.4 Å of the sum of their covalent radii but not across four-membered rings, and their means are over the atoms. The mean bond length averages each kind of bond's median. The formation energy is from the elements' crystals and molecules, whose runs had their own cutoff and k-meshes, with no correction. The electrons' responses are plain r²SCAN's. The spectrum is of independent electrons on a finer mesh, with the empty bands raised by HSE06's shift. Tauc's line is fitted where α is 100,000 to 400,000 per cm. The index is at 1550 nm, from that spectrum alone. The index leaves out the defects' absorption, below the Tauc gap or under 0.25 eV in r²SCAN. A nearly gapless cell's index can be a fifth from the others'.", "check_against_measurements": {"summary": "Against measurements on chalcogenide films and glasses, this method's mean error, and its root-mean-square error in a change, were: density 3% low and 4% (32 cases, and 1 with no value); Young's modulus 14% low and 20% (32 cases); index 7% high and 11% (18 cases); dielectric constant κ 4% high and 24% (8 cases, and 2 with no value); Tauc gap 22% low and 29% (27 cases). Over amorphous materials of all sorts, they were 1% high and 2% for 50 bond lengths, and 1% high and 13% for 53 coordination numbers. Between like materials the Tauc gap did no better than predicting no change. There were too few cases to judge dielectric constant κ. No formation energy or thermal conductivity was compared.", "properties": {"density": {"bar": "met", "least_change_taken_as_resolved": "10%"}, "Young's modulus": {"bar": "missed, with an error in a change of 20%, against a bar of 13% and 44% for predicting no change", "least_change_taken_as_resolved": "22%"}, "refractive index": {"bar": "missed, with an error in a change of 11%, against a bar of 3.5% and 22% for predicting no change", "least_change_taken_as_resolved": "13%"}, "mean bond length": {"bar": "missed, with an error in a change of 2.7% among films, against a bar of 2% and 22% for predicting no change", "least_change_taken_as_resolved": "4%"}, "mean coordination number": {"bar": "missed, with an error in a change of 13% (15% among films), against a bar of 10% and 69% for predicting no change", "least_change_taken_as_resolved": "17%"}}, "failed": {"Tauc gap, between like materials": "an error in a change of 29%, against a bar of 9% and 24% for predicting no change"}}, "atoms_in_the_cell": {"Ge": 15, "Se": 68, "Te": 17}, "density_g_per_cm3": 4.544, "youngs_modulus_gpa": 14.828, "mean_coordination": 2.3, "mean_bond_length_angstrom": 2.436, "formation_energy_ev_per_atom": -0.042, "refractive_index": 2.84, "tauc_gap_ev": 1.345, "bulk_modulus_gpa": 12.395, "shear_modulus_gpa": 5.7, "hse06_gap_between_levels_at_gamma_ev": 0.574, "failures": ["It gave no response to a field. Its ε∞ was very uneven or far too large, as a level in the gap can make it, and is left out."], "structure_from_the_learned_potential": {"cubic_cell_side_angstrom": 14.625, "positions_angstrom": {"Ge": [[2.326, 7.931, 4.974], [8.533, 6.927, 2.121], [5.847, 2.919, 9.867], [7.291, 1.536, 12.204], [3.03, 9.583, 7.854], [10.094, 9.695, 3.914], [2.39, 9.986, 13.642], [1.97, 4.933, 13.642], [7.638, 8.416, 13.689], [10.54, 4.31, 1.223], [13.711, 4.635, 14.428], [8.033, 12.682, 4.033], [3.256, 2.276, 3.93], [3.909, 2.513, 0.988], [11.515, 9.696, 9.155]], "Se": [[1.993, 8.83, 9.837], [9.831, 3.836, 13.602], [14.114, 5.922, 3.887], [13.069, 5.05, 10.902], [13.55, 10.769, 3.502], [9.763, 9.274, 14.276], [14.437, 2.838, 4.804], [12.237, 11.805, 8.225], [0.439, 10.364, 10.828], [8.896, 3.422, 2.732], [4.988, 1.839, 11.809], [7.969, 9.034, 3.04], [2.214, 6.331, 11.754], [8.224, 5.393, 3.902], [5.634, 5.289, 9.878], [8.268, 14.358, 0.803], [7.775, 2.655, 14.224], [10.163, 1.545, 6.507], [8.185, 2.525, 10.204], [6.265, 10.052, 6.114], [4.114, 11.931, 11.097], [2.156, 10.048, 1.374], [8.218, 0.364, 4.31], [9.775, 11.6, 5.239], [5.266, 4.711, 5.569], [5.862, 11.989, 4.805], [13.749, 13.033, 2.885], [11.83, 9.694, 11.483], [2.918, 0.086, 4.826], [5.258, 10.5, 8.161], [4.195, 4.427, 14.249], [6.9, 13.196, 10.112], [4.744, 13.605, 1.734], [12.091, 5.747, 13.062], [12.641, 12.666, 13.831], [7.087, 3.358, 6.473], [2.719, 13.402, 2.886], [10.817, 6.65, 1.556], [3.187, 3.747, 5.845], [3.21, 6.632, 3.205], [11.049, 8.023, 5.308], [0.479, 3.128, 13.233], [7.799, 13.807, 12.199], [11.625, 2.844, 7.741], [8.262, 12.158, 1.66], [1.793, 2.585, 2.084], [0.327, 9.133, 12.83], [0.707, 6.167, 0.594], [2.803, 12.268, 13.06], [9.224, 9.504, 8.498], [1.532, 10.804, 6.484], [12.702, 3.442, 1.6], [11.665, 6.17, 9.429], [10.476, 0.519, 1.114], [3.433, 13.644, 9.669], [7.461, 8.15, 11.32], [14.569, 7.875, 5.085], [3.42, 7.396, 6.994], [2.875, 10.187, 4.513], [11.774, 9.958, 2.205], [12.947, 7.939, 8.479], [4.291, 0.399, 14.526], [4.27, 8.78, 12.857], [13.742, 0.736, 5.577], [7.068, 6.478, 0.326], [4.553, 1.711, 8.325], [14.497, 13.916, 10.98], [5.341, 2.668, 2.854]], "Te": [[5.93, 10.364, 14.061], [0.795, 1.968, 8.386], [9.277, 7.451, 7.019], [0.161, 13.11, 0.537], [1.059, 13.044, 8.898], [6.254, 0.971, 6.364], [8.608, 13.924, 8.283], [13.084, 1.003, 9.555], [4.22, 8.757, 2.157], [11.687, 0.381, 13.515], [0.431, 4.694, 8.32], [10.774, 13.11, 9.871], [8.064, 5.73, 10.826], [11.466, 0.423, 4.532], [2.654, 4.459, 10.114], [9.854, 11.02, 12.377], [12.809, 4.579, 5.839]]}}, "structure_relaxed_by_dft": {"cubic_cell_side_angstrom": 14.664, "positions_angstrom": {"Ge": [[2.676, 7.878, 4.923], [8.616, 7.097, 2.091], [5.658, 2.827, 9.921], [7.209, 1.45, 12.253], [3.368, 9.517, 7.895], [10.158, 9.914, 3.898], [2.316, 10.018, 13.539], [1.897, 5.013, 13.78], [7.571, 8.543, 13.671], [10.502, 4.38, 1.266], [13.691, 4.605, 14.651], [8.005, 12.932, 4.198], [3.298, 2.338, 3.908], [3.827, 2.47, 0.929], [11.519, 9.319, 9.097]], "Se": [[1.763, 8.442, 9.296], [9.769, 3.88, 13.682], [14.307, 5.952, 4.126], [12.849, 4.763, 11.127], [13.625, 10.867, 3.366], [9.525, 9.771, 14.28], [14.572, 2.599, 5.047], [12.385, 11.187, 7.886], [0.452, 9.988, 10.52], [8.891, 3.581, 2.812], [4.888, 1.625, 11.83], [8.06, 9.221, 2.976], [1.958, 6.403, 11.855], [8.326, 5.615, 3.913], [5.482, 5.22, 10.054], [8.108, 14.55, 0.906], [7.618, 2.776, 14.19], [10.206, 1.665, 6.677], [8.005, 2.399, 10.182], [6.415, 10.347, 6.321], [3.923, 11.85, 10.946], [2.171, 9.989, 1.252], [8.32, 0.588, 4.387], [9.71, 11.721, 5.355], [5.461, 4.784, 5.192], [5.86, 12.337, 5.148], [13.771, 13.179, 2.983], [11.887, 9.591, 11.412], [2.961, 0.183, 4.904], [5.511, 10.504, 8.465], [4.133, 4.407, 14.224], [7.092, 13.015, 10.28], [4.594, 13.645, 1.739], [12.048, 5.684, 13.229], [12.657, 13.079, 13.883], [7.063, 3.595, 6.551], [2.623, 13.495, 2.987], [10.885, 6.726, 1.494], [3.298, 4.026, 5.63], [3.31, 6.559, 3.058], [11.19, 8.23, 5.228], [0.425, 3.158, 13.378], [7.84, 13.801, 12.385], [11.705, 2.745, 8.021], [8.177, 12.376, 1.843], [1.76, 2.567, 2.097], [0.296, 9.127, 12.706], [0.606, 6.199, 0.746], [2.564, 12.294, 12.877], [9.205, 9.215, 8.513], [2.041, 10.828, 6.385], [12.647, 3.488, 1.789], [11.458, 5.823, 9.592], [10.281, 0.731, 1.298], [3.489, 13.737, 9.641], [7.556, 8.082, 11.335], [0.311, 7.815, 5.387], [3.961, 7.442, 6.898], [3.119, 10.135, 4.345], [11.734, 10.238, 2.12], [12.832, 7.423, 8.495], [4.068, 0.323, 14.522], [4.183, 8.852, 12.651], [13.723, 0.626, 5.983], [7.115, 6.592, 0.339], [4.399, 1.855, 8.2], [14.549, 13.695, 10.814], [5.352, 2.53, 2.727]], "Te": [[5.795, 10.424, 13.933], [0.959, 1.989, 8.616], [9.321, 7.419, 6.714], [0.089, 13.499, 0.635], [1.189, 13.144, 8.696], [6.349, 1.175, 6.379], [8.783, 13.823, 8.505], [13.362, 1.283, 10.046], [4.257, 8.587, 1.758], [11.516, 0.695, 13.725], [0.594, 4.718, 8.306], [11.257, 12.995, 9.338], [7.933, 5.588, 11.022], [11.511, 0.373, 4.803], [2.594, 4.473, 10.347], [9.963, 11.076, 12.129], [13.023, 4.494, 5.909]]}}, "run_times": ["melt and quench on a learned NEP in LAMMPS, and an anneal on PET-MAD-S 1.6, 6 runs (100 atoms): 635 to 1,607 s each on 4 vCPUs (AMD EPYC, Intel Xeon).", "r²SCAN+rVV10 relaxation in VASP, 6 runs (100 atoms): 881 to 2,766 s each on 16 vCPUs (AMD EPYC).", "r²SCAN response to a field in VASP, 4 runs (100 atoms): 2,688 to 4,163 s each on 16 vCPUs (AMD EPYC).", "r²SCAN+rVV10 force constants in VASP, 4 runs (100 atoms): 516 to 1,715 s each on 16 vCPUs (AMD EPYC, Intel Xeon).", "r²SCAN+rVV10 elastic constants in VASP, 6 runs (100 atoms): 985 to 2,025 s each on 16 vCPUs (AMD EPYC).", "HSE06 levels in VASP, 4 runs (100 atoms): 237 to 325 s each on 16 vCPUs (AMD EPYC).", "r²SCAN optical spectrum in VASP, 4 runs (100 atoms): 636 to 1,397 s each on 16 vCPUs (AMD EPYC)."]}